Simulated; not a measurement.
{"formula": "CaYGaGe", "space_group": "Amm2", "property": "plasma frequency and Fermi velocity", "method": {"name": "r²SCAN", "program": "The DFT code and BoltzTraP2 26.3.1", "known_error": "In our tests on 28 metals, its plasma frequencies missed the measured ones by 13% in the median and were mostly too high, most of all in the magnets Fe and FeSn, at 1.7 and 2.6 times the measured."}, "notes": ["BoltzTraP2 interpolated the bands from 347 irreducible k-points. The sums over the Fermi surface are at 300 K, without spin–orbit coupling. The plasma frequency is Drude's, unscreened. All electrons are taken to have one mean free path λ, which isn't calculated. Correlations that make electrons heavier are left out.", "These are the figures of the magnetic order that is given, and can change much with that order."], "caution": "The crystal's structure or ground state is in some doubt; see the notes after the results.", "values": {"plasma_frequency_eV": 2.83, "rms_fermi_velocity_1e5_m_per_s": 3.82, "resistivity_times_mean_free_path_1e-16_ohm_m2": 25.2, "lowest_plasma_frequency_eV": 2.24, "highest_plasma_frequency_eV": 3.11, "resistivity_times_mean_free_path_along_best_axis_1e-16_ohm_m2": 21.8, "resistivity_times_mean_free_path_along_worst_axis_1e-16_ohm_m2": 35.6, "spin_polarisation_of_current_percent": 11}, "structure": {"cell": {"a": 4.039, "b": 4.398, "c": 10.843}, "sites": [["Ca", "2a", 0, 0, 0], ["Y", "2b", 0.5, 0, 0.277], ["Ga", "2b", 0.5, 0, 0.5661], ["Ge", "2a", 0, 0, 0.7178]], "relaxed_in": "r²SCAN", "starting_structure": "a calculated one from the Alexandria database"}, "ground_state": {"method": "r²SCAN", "program": "dft", "energy_above_hull_meV_per_atom": 42, "magnetic_order": "ferromagnetic", "kind_of_order_is_decided_in_this_method": false}, "notes_on_the_results": {"notes": ["The plasma frequency is 3.11 eV along b, 3.06 along a and 2.24 along c, with a root mean square of 2.83.", "The resistivity times λ is 21.8 × 10⁻¹⁶ Ω m² along a, 22.1 along b and 35.6 along c, with a harmonic mean of 25.2.", "The mean plasma frequency is 2.11 eV for the majority spin and 1.89 eV for the minority spin, which add in squares. In these sums the two spins have 0.33 and 0.18 states per eV and atom, with root-mean-square velocities of 3.53 and 4.29 × 10⁵ m/s. With one relaxation time, the current's spin polarisation is 11%, in favour of the majority spin.", "The remaining notes are on the crystal's structure and ground state.", "The magnetic order is undecided, since the lowest states are too close to rank with confidence. DFT often gives a metal weak moments that the real one lacks, so this one's may not be real."]}, "run_times": {"this_property": ["r²SCAN single point with band energies, 3 runs (4 atoms, 2,160 k-points, spin-polarised): from 26 s (bands at 156 k-points) to 30 s (bands at 320 k-points) on 16 vCPUs (AMD EPYC), summing to 83 s.", "BoltzTraP2, band interpolation and Boltzmann transport, 2 runs (4 atoms, 6 bands): 4 s (156 irreducible k-points) and 4 s (347 irreducible k-points) on 4 vCPUs (AMD EPYC).", "Together these used 23 vCPU-minutes."]}}